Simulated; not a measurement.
{"formula": "K4IrO5", "space_group": "I4", "property": "electric field gradients and quadrupole couplings", "method": {"name": "r²SCAN", "program": "dft", "known_error": "These runs use the DFT code's usual PAW data, as the ground state did."}, "notes": ["The gradients are for atoms at rest. Vzz is the tensor's principal value of largest size. A coupling is the size of eQVzz/h, for the isotope's tabulated quadrupole moment Q (Stone, IAEA, INDC(NDS)-0833, 2021). A site's number counts its element's sites in the structure's order.", "Spin–orbit coupling is left out, which can move the gradients at and beside Ir. In our tests it moved some heavy elements' by next to nothing, and Bi's in Bi₂Se₃ by over half.", "The gradients are those of the magnetic state, whose order, uneven filling of the orbitals or slight distortion can give a site a gradient or an asymmetry that the structure's symmetry forbids. Where it makes a site's atoms differ, the largest is given. An NQR line leaves out the hyperfine field of that order, which would split it.", "The gradient at Ir depends on how its open d shell is filled, which spin–orbit coupling, left out here, can change. In our tests on four salts of Fe with nearly degenerate d orbitals, the splittings were mostly 1.6 to 3 times too large.", "The remaining notes are on the crystal's structure and ground state.", "With spin–orbit coupling a gap in r²SCAN is usually too narrow, so it needn't be nearer the real one than the gap without.", "The magnetic orders were compared without spin–orbit coupling, which is strong on Ir, and can change which is lowest.", "r²SCAN can choose the wrong magnetic order, or give one to a crystal that really has none."], "caution": "Some of these results are doubtful; see the notes after them.", "values": {"sites": {"K": {"Vzz_1e21_V_per_m2": -3.02, "asymmetry": 0.89, "isotope": "39K", "quadrupole_coupling_size_MHz": 4.41, "highest_NQR_line_MHz": 2.48}, "Ir": {"Vzz_1e21_V_per_m2": 60.7, "asymmetry": 0.0, "Vzz_axis": "along c (towards a neighbouring O)", "isotope": "191Ir", "quadrupole_coupling_size_MHz": 1198, "highest_NQR_line_MHz": 599}, "O1": {"Vzz_1e21_V_per_m2": 18.1, "asymmetry": 0.0, "isotope": "17O", "quadrupole_coupling_size_MHz": 11.2, "highest_NQR_line_MHz": 3.36}, "O2": {"Vzz_1e21_V_per_m2": -7.74, "asymmetry": 0.97, "isotope": "17O", "quadrupole_coupling_size_MHz": 4.79, "highest_NQR_line_MHz": 1.27}}}, "structure": {"cell": {"a": 8.039, "c": 5.383}, "sites": [["K", "8c", 0.098, 0.2991, 0], ["Ir", "2a", 0, 0, 0.456], ["O", "2a", 0, 0, 0.1128], ["O", "8c", 0.0735, 0.225, 0.506]], "relaxed_in": "r²SCAN", "starting_structure": "a calculated one from the Alexandria database"}, "ground_state": {"method": "r²SCAN", "program": "dft", "energy_above_hull_meV_per_atom": 22, "magnetic_order": "antiferromagnetic"}, "notes_on_the_results": {"notes": ["By Löwdin's projections in the DFT code, Ir's d orbitals hold 6.65 electrons, and dxy + dx²−y² − (dxz + dyz)/2 − dz² is −0.05, with z along the axis of Vzz. These counts move charge from anions to cations, so they compare only between sites with like neighbours, and to about 0.03 electron. A positive imbalance makes Vzz more positive, but uneven p orbitals, which aren't counted, often outweigh it.", "The gradient at Ir is less sure than the known error says.", "Where the asymmetry is near 1, Vzz's sign and axis say little.", "The remaining notes are on the crystal's structure and ground state.", "Without a U, the gap in r²SCAN of a compound with moments on an open d shell can be several times too narrow."]}, "run_times": {"this_property": ["r²SCAN single point with electric field gradients (20 atoms, 128 k-points, spin-polarised): 2.6 min on 4 vCPUs (Intel Xeon).", "r²SCAN single point (20 atoms, 128 k-points, spin-polarised): 19 s on 16 vCPUs (Intel Xeon).", "Together these used 16 vCPU-minutes."]}}